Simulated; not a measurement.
{"formula": "KCoO2", "space_group": "I-42d", "property": "band gap", "method": {"name": "HSE06, without phonons or spin–orbit coupling", "program": "dft", "known_error": "In our tests on 44 magnetic insulators of 3d metals, HSE06 missed the measured gap, mostly an edge of absorption, by 0.7 eV on average, and was usually too wide."}, "notes": ["Excitations within a partly filled d shell can absorb light far below this gap.", "Coordinates of k are in the reciprocal axes of the conventional cell.", "The remaining notes are on the crystal's structure and ground state.", "r²SCAN+U can choose the wrong magnetic order, or give one to a crystal that really has none."], "caution": "The crystal's structure or ground state is in some doubt; see the notes after the results.", "structure": {"cell": {"a": 5.784, "c": 7.062}, "sites": [["K", "4a", 0, 0, 0], ["Co", "4b", 0, 0, 0.5], ["O", "8d", 0.3716, 0.25, 0.125]], "relaxed_in": "r²SCAN+U (U = 2.3 eV on Co)", "starting_structure": "a calculated one from the Open Quantum Materials Database"}, "values": {"band_gap_eV": 2.78, "gap_type": "direct", "valence_top_at": "zone-boundary point k = (0, 0, 1)", "conduction_bottom_at": "zone-boundary point k = (0, 0, 1)", "least_direct_gap_eV": 2.78, "sizes_of_the_largest_moments_within_atomic_spheres_μB": {"Co": 2.85}}, "ground_state": {"method": "r²SCAN+U", "program": "dft", "energy_above_hull_meV_per_atom": 18, "band_gap_eV": 1.3, "magnetic_order": "antiferromagnetic"}, "notes_on_the_results": {"notes": ["The remaining notes are on the crystal's structure and ground state.", "The crystal lies 18 meV per atom above another structure of this formula, a measured one (COD 1527585) in space group P4/nmm."]}, "run_times": {"this_property": ["HSE06 single point with band energies (8 atoms, 75 k-points, bands at 4 k-points, spin-polarised): 64 s on 16 vCPUs (AMD EPYC)."]}}